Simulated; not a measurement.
{"formula": "PmSm4N5", "space_group": "I4", "property": "band gap", "method": {"name": "HSE06, without phonons or spin–orbit coupling", "program": "our DFT code", "known_error": "In our tests on six semiconductors with 4f electrons in the core, HSE06's gap was narrower than the measured one, mostly an edge of absorption, by 0.35 eV on average and by up to 0.6."}, "notes": ["Real 4f levels can lie within the gap, and absorb light below it.", "Coordinates of k are in the reciprocal axes of the conventional cell.", "The remaining notes are on the crystal's structure and ground state.", "The crystal's structure is within 0.1 Å of space group I4/m.", "Pm and Sm are calculated as trivalent, with their 4f electrons held in the core, so those moments and levels are left out. Their PAW files are pslibrary's, regenerated with an added f projector that was set by agreement with VASP.", "Sm's empty 4f level may really lie below the conduction band, and narrow the gap."], "structure": {"cell": {"a": 8.004, "c": 5.066}, "sites": [["Pm", "2a", 0, 0, 0], ["Sm", "8c", 0.0999, 0.3003, 0.4998], ["N", "2a", 0, 0, 0.5053], ["N", "8c", 0.1005, 0.3014, 0.0061]], "relaxed_in": "r²SCAN", "starting_structure": "a calculated one from the Alexandria database"}, "values": {"band_gap_eV": 0.66, "gap_type": "indirect", "valence_top_at": "Γ", "conduction_bottom_at": "zone-boundary point k = (1, 0, 0)", "least_direct_gap_eV": 0.86, "least_direct_gap_at": "zone-boundary point k = (1, 0, 0)"}, "ground_state": {"method": "r²SCAN", "program": "our DFT code", "energy_above_hull_meV_per_atom": 0, "band_gap_eV": 0.19, "magnetic_order_without_4f_moments": "none"}, "run_times": {"this_property": ["Our DFT code, HSE06 single point with band energies, 2 runs (10 atoms, 6×6×6 k-mesh, bands at 3 k-points): 4.3 to 6.8 min each on 16 vCPUs (Intel Xeon)."]}}